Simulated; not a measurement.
{"property": "binding energies and charge levels of a defect pair", "host": "α-Al₂O₃", "formula": "Al2O3", "space_group": "R-3c", "defect": "Ti on a site of Al next to Zn on a site of Al", "symbol": "Ti_Al–Zn_Al", "method": "The defects' values and the gaps are calculated by DFT, and not measured. The main ones are the hybrid HSE06's, with PBE0's and r²SCAN's beside them where those were obtained. The program is the DFT code, a plane-wave PAW code, at 420 eV, with one mean-value k-point in each supercell. In every functional the cell is held at r²SCAN's lattice, and the host's sites and the distances between them are r²SCAN's. At each charge r²SCAN relaxed many starts in the small cell (sites, bonds made or broken, spins and random moves), and the best of those in the main cell. HSE06 then relaxed the best few at the charges that might be stable, with further starts where a carrier might settle on one atom. PBE0, whose gap is wider, relaxed HSE06's lowest states again. Charged cells have Kumagai and Oba's correction (Phys. Rev. B 89, 195205), by our own code, with the static permittivity. Band edges are the perfect crystal's in the same functional, a hybrid's from a coarse mesh plus r²SCAN's change to a fine one, and they aren't shifted to the measured gap. As a check of the size, r²SCAN's lowest structures were relaxed again in the large cell. There is no spin–orbit coupling, dispersion term or vibrational energy. Each run's spin is collinear and fixed. Open shells with no net spin were tried only on dangling bonds in a covalent crystal, or where some moments had turned over by themselves. Holes on separate anions were mostly tried only with parallel spins, so their net spin is undecided.", "known_error": "Against 60 measured levels of pairs, most of them in Si and none a deep one in an oxide, this method's HSE06 missed by 0.09 eV on average and by at most 0.42, so close levels or spins may be in the wrong order, and 14 of the 60 came out metastable or at or beyond a band's edge. Against 18 measured binding energies HSE06 missed by 0.21 eV on average and by at most 0.74, nearly always binding too strongly. Other functionals' values weren't checked against measurements. Levels in wide-gap oxides and nitrides are probably less sure, since they move with the share of exact exchange. The large cell moved about 95% of r²SCAN's levels and bindings by 0.09 eV or less, though it tends to move a layered host's further. Searching 61 defects again, with three times the random moves, found a lower state in HSE06 for 5 of them, by 0.2 to 0.5 eV, and at 7 of 183 stable charges.", "definitions": "The two parts are nearest neighbours of their kinds of site, and an interstitial lies beside its partner or on an atom beside it. A binding energy is the separate parts' energy less the pair's, so it's positive where they attract. At a fixed charge the parts share it in the cheapest way that their counted states allow, which may leave a hole (h⁺) or an electron (e⁻) to the crystal. At a given Fermi level each has its own stable charge, and electrons come and go at that level. A neutral defect is the lowest of its neutral state and its charged ones with their carriers given to the crystal, at the band's edge or self-trapped. Each charge has the lowest sites, shape and spin that were found for it, so a level may join states on unlike sites. Levels are thermodynamic. Stable charges, structures and unlabelled values are HSE06's. A level at or just beyond an edge is of a localised state, and may lie inside the real gap, above all where HSE06's is too narrow. Another functional's values are for the same charges, from its own valence band, and may lie outside its own gap. They're left out where no such state was obtained in it, or its lowest isn't counted. A state isn't counted if a carrier has over 30% of its weight spread on the far half of the atoms, so shallow, hydrogen-like levels are missing, and such a donor or acceptor shows as charged across the gap. Nor is one in which the host breaks down at an extreme charge, by joining its anions with more holes than the parts bring or by further atoms leaving their sites, though most that have a milder charge's shape do count, as do most pairs with v_O at +2. Such states weren't searched in full. A state's energy is its cell's less the perfect cell's, with its electrons exchanged at the valence band's top and no reservoir for its atoms. Its nearest atoms are in Å from its middle. An atom's moment is the spin in its share of the cell, which can be a neighbour's dangling bond's. A small v is a vacancy.", "notes_with_values_in_HSE06_unless_they_name_another_method": [], "band_gap_eV": {"HSE06": 8.11, "PBE0": 8.86, "r2SCAN": 7.14}, "binding_energies": {"at_fixed_charge": [{"reaction": "Ti_Al(+1) + Zn_Al(+1) → Ti_Al–Zn_Al(+2)", "binding_eV": {"HSE06": -0.22, "PBE0": -0.21, "r2SCAN": -0.3, "r2SCAN_in_the_large_cell": -0.29}}, {"reaction": "Ti_Al(+1) + Zn_Al(0) → Ti_Al–Zn_Al(+1)", "binding_eV": {"HSE06": 0.19, "PBE0": 0.2, "r2SCAN": 0.14, "r2SCAN_in_the_large_cell": 0.15}}, {"reaction": "Ti_Al(+1) + Zn_Al(-1) → Ti_Al–Zn_Al(0)", "binding_eV": {"HSE06": 0.69, "PBE0": 0.69, "r2SCAN": 0.7, "r2SCAN_in_the_large_cell": 0.71}}, {"reaction": "Ti_Al(0) + Zn_Al(-1) → Ti_Al–Zn_Al(-1)", "binding_eV": {"HSE06": 0.14, "PBE0": 0.14, "r2SCAN": 0.15, "r2SCAN_in_the_large_cell": 0.16}}, {"reaction": "Ti_Al(-1) + Zn_Al(-1) → Ti_Al–Zn_Al(-2)", "binding_eV": {"HSE06": -0.44, "PBE0": -0.44, "r2SCAN": -0.44, "r2SCAN_in_the_large_cell": -0.43}}], "by_fermi_level_in_HSE06": [{"fermi_level": "the valence band's top", "reaction": "Ti_Al(+1) + Zn_Al(+1) → Ti_Al–Zn_Al(+2)", "binding_eV": {"HSE06": -0.22}}, {"fermi_level": "mid-gap", "reaction": "Ti_Al(+1) + Zn_Al(-1) → Ti_Al–Zn_Al(0)", "binding_eV": {"HSE06": 0.69}}, {"fermi_level": "the conduction band's bottom", "reaction": "Ti_Al(-1) + Zn_Al(-1) → Ti_Al–Zn_Al(-2)", "binding_eV": {"HSE06": -0.44}}], "between_neutral_defects_in_HSE06": {"binding_eV": {"HSE06": 3.74}, "with_their_carriers_in_the_crystal": []}, "further_apart_in_r2SCAN": {"charge": 0, "about": "Some pairings beyond nearest neighbours, on the nearest pair's kinds of site, each relaxed once at its spin, with no search. A negative energy means that it's bound more strongly.", "pairings": [{"sites_apart_Å": 3.85, "energy_above_the_nearest_pair_eV": {"r2SCAN": 0.33}}]}}, "stable_charges_in_HSE06": [2, 1, 0, -1, -2], "charge_transition_levels": [{"transition": "(+2/+1)", "above_valence_band_eV": {"HSE06": 0.15, "PBE0": 0.51, "r2SCAN": -0.2, "r2SCAN_in_the_large_cell": -0.19}, "below_conduction_band_in_HSE06_eV": 7.95}, {"transition": "(+1/0)", "above_valence_band_eV": {"HSE06": 0.51, "PBE0": 0.89, "r2SCAN": 0.2, "r2SCAN_in_the_large_cell": 0.21}, "below_conduction_band_in_HSE06_eV": 7.6}, {"transition": "(0/-1)", "above_valence_band_eV": {"HSE06": 4.62, "PBE0": 5.0, "r2SCAN": 4.16, "r2SCAN_in_the_large_cell": 4.16}, "below_conduction_band_in_HSE06_eV": 3.49}, {"transition": "(-1/-2)", "above_valence_band_eV": {"HSE06": 6.83, "PBE0": 7.22, "r2SCAN": 6.12, "r2SCAN_in_the_large_cell": 6.12}, "below_conduction_band_in_HSE06_eV": 1.27}], "parts_alone": {"Ti_Al": {"stable_charges_in_HSE06": [1, 0, -1], "charge_transition_levels": [{"transition": "(+1/0)", "above_valence_band_eV": {"HSE06": 4.07, "PBE0": 4.45, "r2SCAN": 3.61, "r2SCAN_in_the_large_cell": 3.61}, "below_conduction_band_in_HSE06_eV": 4.04}, {"transition": "(0/-1)", "above_valence_band_eV": {"HSE06": 6.25, "PBE0": 6.63, "r2SCAN": 5.53, "r2SCAN_in_the_large_cell": 5.52}, "below_conduction_band_in_HSE06_eV": 1.86}]}, "Zn_Al": {"stable_charges_in_HSE06": [1, 0, -1], "charge_transition_levels": [{"transition": "(+1/0)", "above_valence_band_eV": {"HSE06": 0.56, "PBE0": 0.92, "r2SCAN": 0.24, "r2SCAN_in_the_large_cell": 0.25}, "below_conduction_band_in_HSE06_eV": 7.55}, {"transition": "(0/-1)", "above_valence_band_eV": {"HSE06": 1.02, "PBE0": 1.38, "r2SCAN": 0.76, "r2SCAN_in_the_large_cell": 0.77}, "below_conduction_band_in_HSE06_eV": 7.09}]}}, "states": [{"method": "HSE06", "charge": 2, "stable_for_fermi_levels_eV": [0.0, 0.15], "net_spin_μB": 2, "structure": "One Ti lies on a 6-fold site of Al, with 6 O at 1.86 to 2.05 Å. One Zn lies on a 6-fold site of Al, with 6 O at 1.92 to 2.25 Å. Those two atoms are 3.47 Å apart. Its largest moments, in μB, are 0.63 on O, 0.32 on O, 0.22 on O, 0.17 on O, 0.14 on Zn and 0.14 on O.", "energy_eV": {"HSE06": -4738.774}, "of_which_Kumagai_Oba_correction_eV": 0.835, "nearest_atoms": ["Ti -0.01 1.36 1.07", "Zn 0.01 -1.36 -1.07", "O -1.67 1.27 1.90", "O 0.77 2.86 1.87", "O 0.93 -0.05 1.85", "O 1.76 -1.52 -0.30", "O -0.94 -2.85 -0.32", "O -0.81 0.21 -0.30", "O -0.70 2.68 -0.32", "O 0.72 -0.12 -2.53", "O 1.48 1.32 -0.33", "O -1.44 -1.45 -2.54", "O 0.86 -2.75 -2.63"], "next_state_found": {"method": "HSE06", "higher_by_eV": {"HSE06": 0.1}, "net_spin_μB": 2, "structure": "One Zn lies 0.32 Å from a 6-fold site of Al, with 6 O at 1.87 to 2.42 Å. One Ti lies on a 6-fold site of Al, with 6 O at 1.87 to 2.06 Å. Those two atoms are 2.86 Å apart. Its largest moments, in μB, are 0.71 on O and 0.67 on O."}}, {"method": "HSE06", "charge": 1, "stable_for_fermi_levels_eV": [0.15, 0.51], "net_spin_μB": 1, "structure": "One Zn lies on a 6-fold site of Al, with 6 O at 1.90 to 2.35 Å. One Ti lies on a 6-fold site of Al, with 6 O at 1.84 to 2.08 Å. Those two atoms are 2.81 Å apart. Its largest moments, in μB, are 0.68 on O.", "energy_eV": {"HSE06": -4738.622}, "of_which_Kumagai_Oba_correction_eV": 0.268, "nearest_atoms": ["Zn 1.17 0.69 0.38", "Ti -1.17 -0.69 -0.38", "O 0.44 -0.64 -1.26", "O -2.13 0.70 -1.19", "O -1.96 -2.20 -1.18", "O 1.98 2.28 1.00", "O 2.17 -0.82 1.00", "O -0.62 0.54 1.06", "O -0.48 -1.99 1.00", "O -2.72 -0.71 1.01", "O 0.48 1.94 -1.25", "O 2.77 0.62 -1.34"], "next_state_found": {"method": "HSE06", "higher_by_eV": {"HSE06": 0.06}, "net_spin_μB": 1, "structure": "One Ti lies on a 6-fold site of Al, with 6 O at 1.82 to 2.03 Å. One Zn lies on a 6-fold site of Al, with 6 O at 1.92 to 2.18 Å. Those two atoms are 3.57 Å apart. Its largest moments, in μB, are 0.23 on O, 0.21 on O, 0.15 on O, 0.15 on O and 0.13 on Zn."}}, {"method": "HSE06", "charge": 0, "stable_for_fermi_levels_eV": [0.51, 4.62], "net_spin_μB": 0, "structure": "One Ti lies on a 6-fold site of Al, with 6 O at 1.93 to 1.94 Å. One Zn lies 0.30 Å from a 6-fold site of Al, with 6 O at 1.90 to 2.28 Å. Those two atoms are 2.84 Å apart.", "energy_eV": {"HSE06": -4738.112}, "of_which_Kumagai_Oba_correction_eV": 0, "nearest_atoms": ["Ti 0.00 0.00 1.42", "Zn 0.00 0.00 -1.42", "O -1.02 1.51 -1.99", "O -0.80 -1.63 -1.99", "O 1.81 0.13 -1.99", "O 0.77 -1.34 0.26", "O 0.77 1.34 0.26", "O -1.55 0.00 0.26", "O 1.68 -0.11 2.39", "O -0.94 -1.40 2.39", "O -0.74 1.51 2.39"], "next_state_found": {"method": "HSE06", "higher_by_eV": {"HSE06": 0.09}, "net_spin_μB": 0, "structure": "One Ti lies on a 6-fold site of Al, with 6 O at 1.81 to 2.09 Å. One Zn lies on a 6-fold site of Al, with 6 O at 1.90 to 2.28 Å. Those two atoms are 2.84 Å apart."}}, {"method": "HSE06", "charge": -1, "stable_for_fermi_levels_eV": [4.62, 6.83], "net_spin_μB": 1, "structure": "One Ti lies on a 6-fold site of Al, with 6 O at 1.88 to 2.12 Å. One Zn lies on a 6-fold site of Al, with 6 O at 1.92 to 2.23 Å. Those two atoms are 2.79 Å apart. Its largest moments, in μB, are 0.88 on Ti.", "energy_eV": {"HSE06": -4733.492}, "of_which_Kumagai_Oba_correction_eV": 0.062, "nearest_atoms": ["Ti 1.16 -0.69 -0.36", "Zn -1.16 0.69 0.36", "O -0.47 -0.65 -1.29", "O -1.94 2.31 1.05", "O -2.15 -0.83 1.04", "O 0.62 0.59 1.13", "O 2.23 0.78 -1.19", "O 2.01 -2.30 -1.19", "O 0.50 -2.02 1.07", "O 2.75 -0.71 1.04", "O -0.40 1.99 -1.23", "O -2.68 0.66 -1.24"], "next_state_found": {"method": "HSE06", "higher_by_eV": {"HSE06": 0.09}, "net_spin_μB": 1, "structure": "One Ti lies on a 6-fold site of Al, with 6 O at 1.86 to 2.08 Å. One Zn lies on a 6-fold site of Al, with 6 O at 1.93 to 2.21 Å. Those two atoms are 3.57 Å apart. Its largest moments, in μB, are 0.88 on Ti."}}, {"method": "HSE06", "charge": -2, "stable_for_fermi_levels_eV": [6.83, 8.11], "net_spin_μB": 2, "structure": "One Ti lies on a 6-fold site of Al, with 6 O at 2.03 to 2.15 Å. One Zn lies on a 6-fold site of Al, with 6 O at 1.90 to 2.22 Å. Those two atoms are 3.45 Å apart. Its largest moments, in μB, are 1.66 on Ti.", "energy_eV": {"HSE06": -4726.66}, "of_which_Kumagai_Oba_correction_eV": 0.472, "nearest_atoms": ["Ti 1.19 -0.69 1.04", "Zn -1.19 0.69 -1.04", "O -0.26 -0.85 -0.44", "O -0.41 2.33 -0.33", "O -3.00 0.57 -0.33", "O 3.05 -0.82 1.84", "O 0.36 0.99 1.84", "O 0.13 -2.24 1.86", "O 1.92 0.66 -0.46", "O 2.00 -2.01 -0.46", "O -1.94 2.02 -2.61", "O 0.32 0.66 -2.63", "O -1.99 -0.62 -2.64"], "next_state_found": {"method": "HSE06", "higher_by_eV": {"HSE06": 0.05}, "net_spin_μB": 2, "structure": "One Zn lies on a 6-fold site of Al, with 6 O at 1.90 to 2.24 Å. One Ti lies on a 6-fold site of Al, with 6 O at 1.99 to 2.15 Å. Those two atoms are 3.11 Å apart. Its largest moments, in μB, are 1.65 on Ti."}}, {"method": "HSE06", "charge": -3, "stable_for_fermi_levels_eV": null, "net_spin_μB": 3, "structure": "One Ti lies on a 6-fold site of Al, with 6 O at 2.10 to 2.19 Å and 1 Al at 2.67 Å. One Zn lies on a 6-fold site of Al, with 6 O at 1.88 to 2.24 Å. Those two atoms are 3.45 Å apart. Its largest moments, in μB, are 2.24 on Ti, 0.10 on O, 0.10 on O and 0.10 on O.", "energy_eV": {"HSE06": -4717.649}, "of_which_Kumagai_Oba_correction_eV": 1.216}, {"method": "HSE06", "charge": -4, "stable_for_fermi_levels_eV": null, "net_spin_μB": 2, "structure": "One Ti lies on a 6-fold site of Al, with 6 O at 2.06 to 2.20 Å, 2 Al at 2.63 to 2.67 Å and 1 Zn at 2.64 Å. One Zn lies 0.93 Å from a 6-fold site of Al, with 3 O at 1.96 to 2.00 Å and 1 Al at 2.46 Å. Those two atoms are 2.64 Å apart. Its largest moments, in μB, are 1.64 on Ti.", "energy_eV": {"HSE06": -4709.43}, "of_which_Kumagai_Oba_correction_eV": 2.161}], "search": {"charges_tried": [-4, -3, -2, -1, 0, 1, 2, 3], "r2SCAN_relaxations_in_the_small_cell": 438, "r2SCAN_relaxations_in_the_main_cell": 50, "HSE06_relaxations": 26}, "host_crystal": {"lattice": "relaxed in r²SCAN", "primitive_cell_Å": ["-4.7587 0.0000 0.0000", "2.3794 -4.1212 0.0000", "-2.3794 1.3737 4.3315"], "atoms_Å": ["Al -4.7587 0.0000 1.9243", "Al 0.0000 -2.7474 2.4072", "Al -2.3794 -1.3737 0.2415", "Al -2.3794 -1.3737 4.0901", "O -3.3008 0.0000 3.2487", "O -1.4579 -2.7474 1.0829", "O -3.1083 -2.8586 3.2487", "O -1.6504 0.1112 1.0829", "O -0.7289 -1.2626 3.2487", "O -4.0298 -1.4849 1.0829"], "static_permittivity_in_r2SCAN_xx_yy_zz": [9.3, 9.3, 11.3], "supercells": {"small": {"atoms": 80, "nearest_image_Å": 9.5}, "main": {"atoms": 190, "nearest_image_Å": 12.7, "matrix": [[-2, -3, -1], [0, 2, -1], [3, 0, -1]], "k_point": [0.23, -0.23, -0.25]}, "large": {"atoms": 380, "nearest_image_Å": 16.1}}}, "run_times": ["search of many r²SCAN relaxations, four at a time, in the small cell, 11 runs (80 atoms): 455 to 1,423 s each on 16 vCPUs (AMD EPYC).", "r²SCAN relaxation, in the main cell, 52 runs: 32 to 269 s each on 8 vCPUs (AMD EPYC, Intel Xeon).", "HSE06 band edges, in the primitive cell (10 atoms): 9 s on 32 vCPUs (AMD EPYC).", "r²SCAN band edges, in the primitive cell, 2 runs (10 atoms): 8 to 29 s each on 32 vCPUs (AMD EPYC).", "HSE06 relaxation, in the main cell, 27 runs: 5 to 17 s each on one H100.", "r²SCAN relaxation, in the large cell: 32 s on 32 vCPUs (AMD EPYC).", "r²SCAN relaxation, in the large cell, 5 runs: 5 to 9 s each on one H100.", "PBE0 relaxation, in the main cell, 6 runs: 5 to 10 s each on one H100.", "PBE0 band edges, in the primitive cell (10 atoms): 10 s on 32 vCPUs (AMD EPYC)."]}